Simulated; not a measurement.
{"formula": "Be2C", "space_group": "Fm-3m", "property": "an error bar on a formation energy", "method": {"name": "BEEF-vdW's ensemble, starting from the crystal as relaxed in r²SCAN", "program": "VASP 6.6.1", "settings": {"compare": "elements"}, "run_in": "BEEF-vdW", "as_run": ["Energies in BEEF-vdW, by VASP. Each spread is one standard deviation over its ensemble of functionals, with the structures and densities held.", "The crystal was relaxed again in BEEF-vdW, and its volume grew by 0.7%."], "by_quantity": ["formation energy: BEEF-vdW, with its ensemble's spread"], "in_general": "The crystal, its elements and competing phases are relaxed in BEEF-vdW, a trained functional with an ensemble of variants (Wellendorff et al., 2012). Of our 124 nonmagnetic compounds, 65% had a measured enthalpy within one spread. BEEF-vdW's formation enthalpies were 0.18 eV per atom too shallow for insulators, 0.12 for carbides, nitrides and borides, and about right for intermetallics. The spread misses errors that all variants share, as in NiO. VASP gives the energies, their parts, forces and stresses, and ASE makes the ensemble's members from the parts. Our own scripts step the structures to their minima, take differences between phases, and work out the members' spread and shares."}, "notes": ["Energies in BEEF-vdW, by VASP. Each spread is one standard deviation over its ensemble of functionals, with the structures and densities held.", "It wasn't set against any competing phase."], "values": {"formation_energy_in_BEEF-vdW_in_eV_per_atom": -0.212, "spread_of_the_formation_energy_over_BEEF-vdW's_ensemble_in_eV_per_atom": 0.198}, "structure": {"cell": {"a": 4.321}, "sites": [["Be", "8c", 0.25, 0.25, 0.25], ["C", "4a", 0, 0, 0]], "relaxed_in": "r²SCAN", "starting_structure": "a measured one from the Crystallography Open Database"}, "notes_on_the_results": {"notes": ["The crystal was relaxed again in BEEF-vdW, and its volume grew by 0.7%.", "Formation energy: −0.212 eV per atom, with a spread of 0.198, from hcp Be (space group P6_3/mmc) and graphite (space group P6_3/mmc)."], "on_the_method": {"uncertainty_of_the_calculation": {"formation energy": "0.2 eV per atom"}}}, "run_times": {"this_calculation": ["VASP, BEEF-vdW single point, 2 runs (3 atoms): 7 s (6×6×6 k-mesh, light settings) and 10 s (10×10×10 k-mesh) on 16 vCPUs (AMD EPYC).", "The learned potential PET-OMat, finite-difference Hessian to precondition DFT's relaxation (3 atoms): 11 s on 4 vCPUs (AMD EPYC).", "VASP, BEEF-vdW relaxation (3 atoms, 6×6×6 k-mesh, 3 steps): 17 s on 16 vCPUs (AMD EPYC).", "VASP, BEEF-vdW single point with its error ensemble, 3 runs: from 12 s (3 atoms, 10×10×10 k-mesh) to 32 s (4 atoms, 3,872 k-points) on 16 vCPUs (AMD EPYC), summing to 56 s.", "Together these used 25 vCPU-minutes."]}}